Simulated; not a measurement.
{"material": "amorphous Ta₅₄Nb₃₆Si₁₀ oxide", "nominal_atomic_percent": {"Nb": 10.43, "O": 71.01, "Si": 2.9, "Ta": 15.65}, "how_its_cells_were_made": "The learned potential PET-MAD-S 1.6 cooled 6 melts of about 100 atoms (starting temperature 3900 to 4400 K) at 87 to 98 K/ps, with its pressure corrected to DFT's, to 45% of their starting temperature, and then to 300 K in a few ps. VASP, in r²SCAN+rVV10 without spin, then relaxed each glass's atoms and volume at 0 K. Springs kept the hot anions from pairing. So fast a quench leaves more disorder than a real glass has, and the composition may really crystallise or unmix.", "cell": "Number 2 of 6. One cell's values scatter about the glass's.", "atoms_in_the_cell": {"Nb": 11, "O": 71, "Si": 3, "Ta": 15}, "structure": {"method": "A learned potential's quench, last relaxed in r²SCAN+rVV10 by our DFT code.", "cubic_cell_side_angstrom": 11.336, "positions_angstrom": {"Nb": [[10.55, 6.6, 2.79], [1.84, 8.43, 1.57], [7.45, 7.59, 3.26], [8.38, 2.54, 3.31], [0.29, 3.5, 1.89], [3.57, 1.87, 7.91], [5.05, 4.98, 8.81], [10.06, 10.81, 4.56], [9.51, 5.36, 10.68], [10.08, 4.65, 5.84], [4.28, 6.33, 3.52]], "O": [[10.91, 6.44, 9.86], [7.96, 1.97, 7.85], [6.76, 8.74, 9.28], [6.34, 2.09, 0.47], [5.11, 4.48, 10.77], [7.43, 0.08, 10.27], [6.74, 0.96, 5.66], [9.09, 8.78, 7.88], [2.08, 11.26, 10.74], [5.39, 1.37, 7.88], [6.83, 3.43, 2.79], [6.73, 4.11, 8.79], [2.58, 4.41, 0.16], [10.96, 0.85, 5.5], [2.27, 0.44, 4.67], [6.63, 9.21, 3.36], [2.89, 0.13, 7.79], [4.69, 0.05, 11.24], [5.61, 6.57, 7.87], [2.13, 9.46, 6.03], [1.89, 7.62, 8.1], [10.68, 9.25, 5.46], [3.46, 5.9, 9.55], [11.11, 4.01, 11.26], [9.8, 5.95, 1.18], [8.55, 0.72, 3.83], [9.37, 8.31, 2.21], [0.29, 8.91, 0.73], [3.14, 6.86, 1.93], [3.28, 9.33, 0.73], [7.2, 7.02, 1.51], [10.64, 10.62, 2.86], [0.92, 9.95, 8.73], [3.04, 2.4, 9.59], [1.29, 4.58, 9.07], [7.27, 7.96, 6.11], [9.94, 11.16, 8.92], [3.65, 9.54, 9.53], [9.23, 3.89, 9.45], [4.5, 9.06, 7.1], [8.86, 9.17, 10.83], [0.69, 7.61, 3.06], [8.32, 11.0, 1.38], [9.02, 7.14, 4.27], [6.23, 0.48, 2.6], [5.23, 7.08, 10.99], [4.26, 3.88, 7.67], [0.47, 1.83, 9.41], [6.19, 6.41, 3.95], [3.49, 5.19, 4.51], [8.16, 6.58, 10.28], [4.86, 10.66, 4.7], [2.48, 2.48, 6.47], [1.0, 2.78, 3.59], [8.62, 4.42, 7.03], [6.35, 9.49, 0.59], [1.34, 2.34, 0.86], [3.83, 8.09, 4.22], [8.36, 9.99, 5.06], [0.72, 5.23, 2.11], [4.9, 5.17, 1.8], [0.05, 3.49, 6.18], [10.73, 11.25, 0.13], [9.79, 2.86, 2.16], [10.49, 5.16, 4.04], [7.89, 4.42, 0.38], [7.2, 10.72, 7.68], [2.12, 9.76, 2.95], [8.89, 3.37, 4.8], [10.22, 6.53, 6.5], [2.02, 7.07, 11.17]], "Si": [[8.15, 3.53, 8.3], [6.83, 0.94, 7.28], [3.46, 10.41, 10.89]], "Ta": [[2.57, 9.48, 7.92], [3.13, 9.87, 4.52], [9.78, 9.89, 1.16], [6.29, 3.88, 0.94], [3.72, 5.86, 0.27], [6.49, 0.13, 0.59], [1.23, 1.87, 5.19], [1.45, 6.44, 9.46], [8.43, 10.18, 9.19], [9.28, 8.14, 6.15], [0.36, 0.04, 9.89], [6.1, 8.32, 7.54], [1.4, 3.21, 10.42], [6.87, 7.88, 11.13], [6.68, 11.0, 4.2]]}}, "density": {"method": "The volume that VASP's r²SCAN+rVV10 gave after the learned potential's quench.", "known_error": "It was 4% from the measured density (root mean square) in 45 oxide glasses and dense films.", "g_per_cm3": 5.65}, "thermal_conductivity": {"method": "Calculated by the harmonic theory of Allen and Feldman, in r²SCAN+rVV10 without spin, by our plane-wave PAW DFT code. That relaxed the cell's atoms again at its volume, to 0.003 eV/Å, and found its force constants by perturbation theory, at 500 eV and Γ. They were interpolated to 4×4×4 wavevectors, with the long-ranged forces of the Born charges. A mode's diffusivity sums its couplings to the others by the heat flux, and we gave that sum's delta function a Gaussian's standard deviation of 1.1 meV, which is four spacings of the lower half of the modes. The modes have Bose–Einstein statistics, and the structure is frozen at every temperature. Anharmonicity, the long free paths of sound waves, any electrons' heat and a film's interfaces are left out.", "known_error": "It usually reads low, and it failed its check on films. For about 55 bulk oxide glasses at room temperature, it gave a median 0.8 of the measured value, and 0.65 to 1.1 for eight in ten. About a quarter of those were measured as diffusivities, which we multiplied by our own heat capacities. For 19 oxide and nitride films the median was 0.8 too, but that range was 0.5 to 1.6, and it predicted the changes between one laboratory's films no better than assuming none. In–Zn and In–Ga–Zn oxides read 0.45 to 0.75, and no oxide of Hf or Zr could be checked. Other temperatures are nearly unchecked, and the cold values can be much lower still, as Si₃N₄'s was at 100 K.", "at_300_k_w_per_m_k": 0.646, "along_x_y_and_z_at_300_k_w_per_m_k": [0.668, 0.66, 0.61], "by_temperature_w_per_m_k": {"100 K": 0.347, "150 K": 0.463, "200 K": 0.544, "250 K": 0.602, "300 K": 0.646, "400 K": 0.705, "500 K": 0.741, "600 K": 0.763}}, "dielectric_response": {"method": "Perturbation theory in r²SCAN+rVV10 by our DFT code, on a shifted 2×2×2 mesh, with the ions' part from the harmonic modes at Γ. One soft mode can dominate that part in a cell.", "known_error": "These weren't themselves checked against measurements. In 356 oxide cells both constants were a median 2% above those of a method in VASP, whose static constant erred by about 25% against measured oxides. That one was 1.6 to 1.8 times too high for five of nine films with much La or Zr, and only 0.4 to 0.6 of the four highest measured constants, those of Nb₂O₅, SrTa₂O₆, LaLuO₃ and a bismuth borate.", "electronic_dielectric_constant": 4.04, "static_dielectric_constant": 17.4, "mean_born_charges_e": {"Nb": 5.69, "O": -2.41, "Si": 4.29, "Ta": 6.37}}, "run_times": ["r²SCAN+rVV10 relaxation, perturbation theory with a field and Allen–Feldman sums in our DFT code (100 atoms): 565 s on 16 vCPUs (AMD EPYC)."]}